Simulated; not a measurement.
{"formula": "ZnIn2SnP4", "space_group": "I-42m", "property": "point defect", "of": {"defect": "Sn vacancy"}, "method": {"name": "HSE06 supercell at one k-point, with the atoms held where r²SCAN left them after a search in PBEsol, and corrected for its size", "program": "VASP 6.6.1, with our DFT code for the band gap and the permittivities, our DFT code for the step to the valence-band top, and pydefect 0.10.1 for the correction", "known_error": "This sort of defect wasn't checked systematically, but donors' levels deeper than 0.1 eV were 0.3 eV from measured ones on average, and anion vacancies' 0.5 eV. Any check of this hybrid's levels against measurement, here or in the notes, used r²SCAN's step from the supercell's highest filled level to the valence-band top. None was repeated with the hybrid's own step, which is used here. That step is calculated in our DFT code, and is taken to be the same in VASP."}, "notes": ["At a charge of −2 or above, the vacancy's holes can bond the anions around it in many ways. So further starting structures brought those anions together, or moved one towards the empty site. The most promising new structures, if any, were also relaxed in r²SCAN, and count where it finds them clearly lower. A still lower one isn't ruled out."], "caution": "Some of these results are doubtful; see the notes after them.", "values": {"host_band_gap_eV": 1.46, "stable_charges": [2, 0], "transition_levels": [{"charges": "+2/0", "above_valence_band_eV": 0.44, "below_conduction_band_eV": 1.02}]}, "structure": {"cell": {"a": 5.775, "c": 11.587}, "sites": [["Zn", "2a", 0, 0, 0], ["In", "4d", 0, 0.5, 0.25], ["Sn", "2b", 0, 0, 0.5], ["P", "8i", 0.2401, 0.2401, 0.1189]], "relaxed_in": "r²SCAN", "starting_structure": "a calculated one, made by putting other elements into a structure from the Materials Project or the Crystallography Open Database and relaxing it with the learned potential PET-OMat"}, "ground_state": {"method": "r²SCAN", "program": "our DFT code", "energy_above_hull_meV_per_atom": 8, "magnetic_order": "none"}, "notes_on_the_results": {"notes": ["Charges from +2 to −4 were calculated, in a supercell of 48 atoms whose images lie 10.8 Å apart. There, at one mean-value k-point, away from Γ, VASP relaxed 42 defect structures with PBEsol, and then, with r²SCAN, the best at each charge that the defect held. A relaxation stops, often at its first step in the second functional, once it is predicted to gain under 4 meV more in the first or 8 meV in the second, and that gain is counted. One that runs out of steps may have up to 50 meV left. The size correction (after Kumagai and Oba) uses a static permittivity of 12.8.", "VASP then ran HSE06 on three of the defect's structures and on the perfect cell, with the atoms held. Those are the states that were stable in r²SCAN or might become so, and the hybrid hasn't tested any other charge. The valence-band top is the perfect cell's highest level, moved by HSE06's own step from its k-point to the true top, and the gap of 1.5 eV is HSE06's by our DFT code. These values leave out spin–orbit coupling, which narrows the ground state's gap by 0.03 eV. The step from the perfect cell's highest filled level to the valence-band top is 0.49 eV, by two HSE06 runs in our DFT code on r²SCAN's structures: the perfect supercell at its one k-point, and the crystal's own cell on a k-mesh. Having only one k-point shifts that level, usually downwards through the exact exchange, and counting the step from it cancels that error.", "A hybrid can put a charge's structures and spins in another order than r²SCAN does, and tends to favour bonds between anions. So any other one that r²SCAN had relaxed was to be repeated too, if by r²SCAN's differences of energy it would come within 0.2 eV of being stable in HSE06, within 0.5 eV at a charge that HSE06 hadn't yet run, or within 0.8 eV where it has more such bonds than r²SCAN's choice. None came so near.", "As the Fermi level rises through the gap, the defect's charge goes from +2 to 0. (+2/0) lies 0.44 eV above the valence-band top and 1.02 eV below the conduction-band bottom. It takes more than one electron at once (negative U), and there the charge +1 lies 0.26 eV higher. No negative state was found to be stable in the gap.", "Counting from the valence-band top, the study from r²SCAN's energies, in the same gap, has (+2/0) at 0.38 eV.", "At a charge of 0, one P atom nearby moves 2.6 Å, into the empty site, and then has 3 P at 2.26 Å. At a charge of +2, one P atom nearby moves 2.5 Å, into the empty site, and then has 3 P at 2.26 Å.", "At a charge of 0 and +2 it has in effect become P on Sn's site beside a vacancy of P. No barrier to that change was calculated, so a plain vacancy may persist, with other levels. Only the nearest neighbours are listed, so longer bonds may be left out.", "The remaining notes are on the crystal's structure and ground state.", "At its size, the gap in r²SCAN is typically 20 to 40% too narrow, by our tests, and can be under half the real one."]}, "run_times": {"this_property": ["Our DFT code, r²SCAN single point (8 atoms, 75 k-points): 7 s on 4 vCPUs (AMD EPYC).", "Our DFT code, HSE06 single point with band energies (8 atoms, 75 k-points, bands at 3 k-points): 55 s on 16 vCPUs (AMD EPYC).", "Our DFT code, r²SCAN single point with band energies (8 atoms, 5×5×5 k-mesh, bands at 4 k-points): 8 s on 4 vCPUs (AMD EPYC).", "Our DFT code, r²SCAN DFPT Γ-point phonons, permittivity and Born charges with their ground state (8 atoms, 147 k-points, 8×8×8 k-mesh for the density and further k-points of its own for the field's response): 92 s on 16 vCPUs (AMD EPYC).", "pydefect, finite-size charge corrections, 39 runs: 2 to 3 s each on 4 vCPUs, summing to 98 s.", "Our DFT code, HSE06 single point of the perfect supercell for the step to the valence-band top (48 atoms, 1 k-point): 40 s on 16 vCPUs (Intel Xeon).", "Our DFT code, HSE06 single point with band edges for the step to the valence-band top (8 atoms, 125 k-points): 26 s on 16 vCPUs (Intel Xeon).", "Its runs, timed or not, include those on the perfect crystal, and the semilocal search for the defect's structures."]}}